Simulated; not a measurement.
{"material": "amorphous B₆₁N₃₉ at 2.630 g/cm³", "family": "covalent amorphous films", "design": {"base": "B", "second": "N", "second_percent": 39, "third": null, "third_percent": 0, "fourth": null, "fourth_percent": 0, "packing": 79}, "nominal_atomic_percent": {"B": 61.0, "N": 39.0}, "method": "One cell of this glass, which learned potentials quenched from the melt and DFT then relaxed. One cell's values scatter about the glass's. Springs hindered gas molecules from forming while it was hot, and where there is Si they also hinder any O from bonding to C or H. The density is an input. So fast a quench leaves far more dangling bonds than a real film has, and the composition may really crystallise or unmix. VASP then calculated the cells in r²SCAN+rVV10 at one k-point, without spin. A cell counts as relaxed if no force is over 0.15 eV/Å. A learned potential proposes how the ions follow a strain or a field, and directions in which it slides are pinned. That can leave one cell's modulus a fifth too high. The moduli are Voigt's averages, an upper bound. Neighbours are counted within 0.4 Å of the sum of their covalent radii but not across four-membered rings, and their means are over the atoms other than hydrogen. The mean bond length averages each kind of bond's median, and leaves out bonds to hydrogen. The formation energy is from the elements' crystals and molecules, whose runs had their own cutoff and k-meshes, with no correction. The electrons' responses are plain r²SCAN's. The spectrum is of independent electrons on a finer mesh, with the empty bands raised by HSE06's shift. The index is at 633 nm, from ε∞ in a finite field, with that spectrum's dispersion. A defect's absorption can pull a cell's index below √ε∞.", "check_against_measurements": {"summary": "Against measurements on deposited films, at their measured densities, this method's mean error, and its root-mean-square error in a change, were: Young's modulus 15% high and 31% (9 cases, and 4 with no value); index 31% high and 76% (10 cases, and 7 with no value); dielectric constant κ 4% low and 23% (13 cases, and 1 with no value). Over amorphous materials of all sorts, they were 1% high and 2% for 50 bond lengths, and 1% high and 13% for 53 coordination numbers. The index did no better than predicting no change. No formation energy or thermal conductivity was compared.", "properties": {"Young's modulus": {"bar": "missed, with an error in a change of 31%, against a bar of 22% and 143% for predicting no change", "least_change_taken_as_resolved": "37%"}, "dielectric constant κ": {"bar": "missed, with an error in a change of 23%, against a bar of 15% and 40% for predicting no change", "least_change_taken_as_resolved": "27%"}, "mean bond length": {"bar": "missed, with an error in a change of 2.7% among films, against a bar of 2% and 22% for predicting no change", "least_change_taken_as_resolved": "4%"}, "mean coordination number": {"bar": "missed, with an error in a change of 13% (15% among films), against a bar of 10% and 69% for predicting no change", "least_change_taken_as_resolved": "17%"}}, "failed": {"refractive index": "an error in a change of 76%, against a bar of 3.5% and 18% for predicting no change"}}, "atoms_in_the_cell": {"B": 61, "N": 39}, "density_g_per_cm3": 2.63, "youngs_modulus_gpa": 328.599, "mean_coordination": 3.68, "mean_bond_length_angstrom": 1.565, "formation_energy_ev_per_atom": -0.622, "pressure_gpa": 1.492, "bulk_modulus_gpa": 193.243, "shear_modulus_gpa": 135.049, "failures": [], "structure_from_the_learned_potential": {"cubic_cell_side_angstrom": 9.131, "positions_angstrom": {"B": [[1.614, 1.214, 7.978], [6.006, 2.634, 5.279], [0.259, 0.768, 6.187], [1.107, 6.832, 0.824], [4.749, 0.219, 5.407], [7.178, 6.299, 3.717], [3.587, 5.358, 2.978], [7.164, 8.681, 8.974], [0.049, 7.848, 7.592], [2.546, 8.83, 1.229], [2.061, 3.334, 0.844], [7.834, 6.064, 6.338], [5.688, 6.97, 0.786], [7.911, 1.178, 3.973], [0.406, 0.84, 1.343], [2.915, 1.795, 0.133], [2.532, 8.646, 6.464], [7.864, 7.848, 3.508], [3.693, 2.985, 7.962], [7.432, 2.173, 7.467], [3.699, 3.65, 4.94], [3.568, 5.313, 6.803], [2.941, 7.191, 8.467], [8.142, 1.391, 2.3], [4.989, 3.885, 3.222], [7.937, 0.438, 0.958], [3.601, 3.602, 0.338], [5.769, 6.594, 2.49], [7.075, 8.745, 6.527], [7.465, 3.49, 0.843], [5.123, 8.054, 3.149], [7.2, 1.788, 9.091], [5.874, 5.606, 7.858], [7.783, 3.565, 3.318], [8.006, 9.092, 5.149], [5.702, 2.956, 1.041], [2.462, 2.957, 3.045], [0.376, 2.529, 1.697], [1.592, 4.191, 6.073], [3.446, 1.902, 4.896], [5.202, 2.38, 7.837], [8.206, 5.689, 8.759], [0.669, 2.712, 7.684], [2.99, 1.748, 7.206], [1.352, 6.132, 3.332], [4.963, 4.643, 0.912], [4.923, 8.398, 7.7], [1.078, 2.049, 0.151], [3.178, 7.451, 4.386], [0.336, 0.495, 4.538], [5.027, 0.46, 0.789], [2.45, 4.352, 8.412], [1.028, 5.808, 7.537], [8.643, 5.413, 1.954], [0.367, 5.002, 4.114], [0.807, 7.142, 5.097], [8.655, 2.992, 5.447], [5.75, 5.172, 5.52], [7.147, 0.047, 2.608], [5.383, 1.445, 3.166], [1.598, 0.742, 3.372]], "N": [[8.059, 2.877, 2.092], [5.205, 1.474, 4.628], [0.627, 6.314, 2.036], [8.201, 4.968, 3.292], [2.613, 1.703, 3.688], [3.319, 0.826, 6.041], [2.349, 7.537, 0.579], [5.638, 1.751, 0.073], [5.654, 8.327, 9.091], [2.905, 4.597, 5.79], [5.646, 8.857, 6.551], [7.323, 5.626, 7.63], [4.378, 8.239, 4.365], [1.476, 0.09, 2.112], [0.165, 6.598, 6.407], [2.793, 6.462, 3.351], [1.19, 4.15, 7.513], [0.504, 3.989, 5.143], [7.785, 8.319, 7.721], [3.565, 0.649, 0.854], [5.469, 2.689, 2.493], [6.955, 5.928, 5.214], [3.408, 3.966, 3.424], [8.073, 4.861, 0.759], [2.623, 5.865, 7.86], [5.578, 0.193, 2.409], [3.545, 8.12, 7.581], [1.421, 3.375, 2.195], [2.183, 7.663, 5.373], [4.94, 5.206, 2.387], [1.082, 9.061, 7.232], [5.011, 5.47, 6.74], [0.293, 6.6, 8.695], [5.345, 5.783, 0.056], [5.274, 3.972, 4.79], [8.749, 2.209, 6.706], [9.007, 8.132, 4.371], [6.209, 2.486, 6.797], [7.538, 2.704, 4.521]]}}, "structure_relaxed_by_dft": {"cubic_cell_side_angstrom": 9.131, "positions_angstrom": {"B": [[1.606, 1.246, 7.992], [6.026, 2.648, 5.295], [0.265, 0.77, 6.247], [1.109, 6.854, 0.798], [4.755, 0.199, 5.416], [7.003, 6.478, 3.714], [3.59, 5.343, 2.974], [7.116, 8.644, 9.014], [0.022, 8.125, 7.963], [2.553, 8.841, 1.269], [1.99, 3.353, 0.838], [7.82, 6.043, 6.272], [5.675, 6.984, 0.818], [7.931, 1.158, 3.977], [0.441, 0.807, 1.321], [2.915, 1.836, 0.167], [2.596, 8.626, 6.49], [7.894, 7.871, 3.494], [3.702, 2.958, 7.953], [7.457, 2.137, 7.475], [3.714, 3.655, 4.952], [3.535, 5.396, 6.747], [2.949, 7.187, 8.485], [8.186, 1.357, 2.258], [5.0, 3.887, 3.235], [7.969, 0.369, 0.941], [3.594, 3.641, 0.294], [5.763, 6.576, 2.49], [7.076, 8.772, 6.552], [7.44, 3.518, 0.826], [5.112, 8.052, 3.151], [7.217, 1.706, 9.075], [5.849, 5.66, 7.831], [7.768, 3.508, 3.286], [7.997, 9.104, 5.158], [5.741, 2.928, 1.05], [2.484, 2.932, 3.064], [0.388, 2.496, 1.731], [1.591, 4.184, 6.025], [3.491, 1.893, 4.912], [5.241, 2.414, 7.873], [8.174, 5.724, 8.721], [0.735, 2.7, 7.631], [2.949, 1.804, 7.13], [1.392, 5.996, 3.187], [4.922, 4.665, 0.906], [4.926, 8.404, 7.72], [1.101, 2.037, 0.181], [3.135, 7.454, 4.377], [0.343, 0.502, 4.596], [5.02, 0.465, 0.817], [2.4, 4.372, 8.387], [0.989, 5.86, 7.477], [8.629, 5.381, 1.937], [0.399, 4.86, 4.003], [0.759, 7.275, 5.323], [8.673, 2.943, 5.411], [5.713, 5.21, 5.506], [7.197, 0.03, 2.595], [5.402, 1.445, 3.187], [1.607, 0.754, 3.422]], "N": [[8.066, 2.842, 2.043], [5.191, 1.482, 4.652], [0.615, 6.302, 1.989], [8.262, 4.856, 3.255], [2.647, 1.687, 3.706], [3.317, 0.818, 6.064], [2.358, 7.541, 0.595], [5.659, 1.743, 0.083], [5.63, 8.322, 9.117], [2.91, 4.614, 5.762], [5.65, 8.865, 6.574], [7.296, 5.646, 7.585], [4.352, 8.229, 4.368], [1.479, 0.087, 2.167], [0.175, 6.355, 6.25], [2.779, 6.445, 3.329], [1.165, 4.145, 7.474], [0.565, 3.866, 5.062], [7.759, 8.34, 7.747], [3.559, 0.67, 0.867], [5.523, 2.7, 2.514], [6.894, 5.974, 5.165], [3.426, 3.943, 3.414], [8.078, 4.865, 0.71], [2.569, 5.882, 7.829], [5.601, 0.191, 2.421], [3.552, 8.114, 7.598], [1.435, 3.376, 2.223], [2.165, 7.668, 5.41], [4.94, 5.223, 2.4], [1.041, 9.089, 7.317], [4.972, 5.549, 6.713], [0.279, 6.67, 8.657], [5.327, 5.807, 0.052], [5.287, 3.974, 4.807], [8.778, 2.185, 6.695], [9.012, 8.125, 4.441], [6.241, 2.515, 6.82], [7.539, 2.664, 4.511]]}}, "run_times": ["melt and quenches on learned NEPs in LAMMPS, and an anneal on PET-MAD-S 1.6, 6 runs (100 atoms): 5,319 to 6,138 s each on 4 vCPUs (AMD EPYC).", "r²SCAN+rVV10 relaxation in VASP, 4 runs (100 atoms): 309 to 681 s each on 16 vCPUs (AMD EPYC, Intel Xeon).", "r²SCAN response to a field in VASP, 2 runs (100 atoms): 417 to 705 s each on 16 vCPUs (AMD EPYC, Intel Xeon).", "r²SCAN+rVV10 force constants in VASP, 2 runs (100 atoms): 651 to 696 s each on 16 vCPUs (AMD EPYC).", "r²SCAN+rVV10 elastic constants in VASP, 4 runs (100 atoms): 405 to 1,089 s each on 16 vCPUs (AMD EPYC, Intel Xeon).", "HSE06 levels in VASP, 2 runs (100 atoms): 51 to 75 s each on 16 vCPUs (AMD EPYC, Intel Xeon).", "r²SCAN optical spectrum in VASP, 2 runs (100 atoms): 269 to 320 s each on 16 vCPUs (AMD EPYC)."]}